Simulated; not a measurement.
{"formula": "PuNi4Au", "space_group": "F-43m", "property": "electric field gradients and quadrupole couplings", "method": {"name": "r²SCAN", "program": "our DFT code", "known_error": "In our tests on 74 crystals, none a known magnet or with a U, 83 quadrupole couplings lay typically 10% from the measured ones, but small ones can be far off, and in four salts with nearly degenerate d orbitals Fe's Mössbauer splittings were mostly 1.6 to 3 times too large."}, "notes": ["The gradients are for atoms at rest. Vzz is the tensor's principal value of largest size. A coupling is the size of eQVzz/h, for the isotope's tabulated quadrupole moment Q (Stone, IAEA, INDC(NDS)-0833, 2021).", "Spin–orbit coupling is left out, which can move the gradients at and beside Pu and Au. In our tests it moved some heavy elements' by next to nothing, and Bi's in Bi₂Se₃ by over half.", "The gradient at Ni is less sure than the known error says. In our repeats of gradients over 0.3 × 10²¹ V/m² that passed our other checks, our DFT code's and VASP's sizes differed by over a quarter at 17 of 48 sites of Ni and 12 of 44 of Ir, against 4% of all others.", "The gradients are those of the magnetic state, whose order, uneven filling of the orbitals or slight distortion can give a site a gradient or an asymmetry that the structure's symmetry forbids. Where it makes a site's atoms differ, the largest is given. An NQR line leaves out the hyperfine field of that order, which would split it.", "The remaining notes are on the crystal's structure and ground state.", "A partly filled 5f shell has several states in r²SCAN, and a calculation can end in one that is up to 0.1 eV per atom above the lowest, with another gap and another ranking of the magnetic orders. In our tests, r²SCAN's volumes for metals with moments on plutonium ran from 6% too small to 10% too large.", "The ground state's moments on plutonium are the spins alone, without the orbital moments that spin–orbit coupling brings. The real moments on plutonium, and their order, may be quite different, and in many such metals they vanish.", "DFT can miss strong correlation in the 5f bands of plutonium, so the real states at the Fermi level may be quite different.", "r²SCAN can give a metal moments that are too large, or that the real one lacks, and can choose the wrong order."], "caution": "The crystal's structure or ground state is in some doubt; see the notes after the results.", "structure": {"cell": {"a": 6.948}, "sites": [["Pu", "4a", 0, 0, 0], ["Ni", "16e", 0.6243, 0.6243, 0.6243], ["Au", "4c", 0.25, 0.25, 0.25]], "relaxed_in": "r²SCAN", "starting_structure": "a calculated one from the Alexandria database"}, "values": {"sites": {"Pu": {"Vzz_1e21_V_per_m2": null}, "Ni": {"Vzz_1e21_V_per_m2": -2.35, "asymmetry": 0.03, "Vzz_axis": "at 30° to its shortest bond (to Ni)", "isotope": "61Ni", "quadrupole_coupling_size_MHz": 9.21, "highest_NQR_line_MHz": 4.61}, "Au": {"Vzz_1e21_V_per_m2": null}}}, "ground_state": {"method": "r²SCAN", "program": "our DFT code", "energy_above_hull_meV_per_atom": 8, "magnetic_order": "ferrimagnetic"}, "notes_on_the_results": {"notes": ["In 10²¹ V/m², Vzz comes out as −2.35 (asymmetry 0.00) at Pu. That isn't given as a value, since the f shell may be partly filled, and this calculation can't be relied on for which of its orbitals are filled.", "In 10²¹ V/m², Vzz comes out as +0.58 (asymmetry 0.00) at Au. That isn't given as a value, since this run lacks the harder PAW data that we use for that element.", "Among the atoms of Ni, Vzz lies along 4 different directions.", "By Löwdin's projections, Ni's d orbitals hold 8.83 electrons, and dxy + dx²−y² − (dxz + dyz)/2 − dz² is +0.11, with z along the axis of Vzz. These counts move charge from anions to cations, so they compare only between sites with like neighbours, and to about 0.03 electron. A positive imbalance makes Vzz more positive, but uneven p orbitals, which aren't counted, often outweigh it.", "The remaining notes are on the crystal's structure and ground state.", "Spin–orbit coupling takes the ground state's density of states at the Fermi level from 0.54 to 0.71 per eV per atom. So large a change may come from a sharp peak, and is then unreliable."]}, "run_times": {"this_property": ["Our DFT code, r²SCAN single point with electric field gradients, 2 runs (24 atoms, spin-polarised): 4.8 min (245 k-points) and 9.7 min (600 k-points) on 16 vCPUs (Intel Xeon).", "Our DFT code, r²SCAN single point (24 atoms, 245 k-points, spin-polarised): 4.1 min on 16 vCPUs (Intel Xeon).", "Together these used 5.0 vCPU-hours."]}}